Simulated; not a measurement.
{"material": "amorphous SiO₂/largely crystalline HfO₂ with an oxide layer of Ba, at 3.6×10¹⁴ cations/cm²", "family": "thinner and thicker dipole layers between amorphous silica and largely crystalline hafnia", "design": {"dopant": "Ba", "codopant": null, "share": 50, "cations": 4}, "added_cations_1e14_per_cm2": {"Ba": 3.63}, "method": "Learned potentials made this structure. NEP89 quenched the two films, and PET-MAD relaxed them, and then, with every mass set to 25 u, melted the middle of the stack at 5000 K, held it at 3200 K for 4.5 ps, cooled it to 1400 K in 9 ps and then to 100 K, and relaxed it. r²SCAN at 500 eV (PAW, Γ point, dipole correction) then relaxed it for up to 12 steps, towards 0.12 eV/Å. Atoms tagged 0 stayed where the potentials put them, and those tagged 2 moved as one body. The undoped stacks' and crystalline oxides' values were calculated beforehand in the DFT code, with the same PAW files. A threshold shift is the vacuum step of a blank, which is the same stack with a layer of HfO₂, less this stack's. The blank's layer has as many cations as this one. What HSE06 adds to the blank is taken from a blank with eight. No cell was tested for whether bonds still join the silica to the hafnia.", "check_against_measurements": "At this dose the method failed its check. With La, Al and Y, mean shifts from the blank were 0.165 V off, where predicting no shift gives 0.166, though the three came out in the measured order. From the stack with no layer, which wasn't the check's zero, they were 0.05 V off. The measured values were interpolated or scaled from other doses, and the other elements and quantities are unchecked at this one. No measured shift was compared for Ba.", "limits": "There is no silicon channel, gate metal or fixed charge, and the layer was put at the interface by hand. The potentials have no explicit long-range electrostatics. PET-MAD's energies favour large dipoles more than r²SCAN's do, so it probably exaggerates differences between layers. The slab's free faces can set its gap. The melt's height is fixed by an assumed volume for each oxide, which the added thickness mostly repeats.", "note": "This is one small glass. Its step scatters from glass to glass by 0.6 to 1.2 V, depending on the layer, so only the mean of many is a prediction. A state's shares are as the DFT code divides it among the atoms, and another division would give other shares.", "zero_of_the_shifts": "The blank only adds HfO₂ to HfO₂, which should shift nothing, yet its vacuum step lies 0.21 ± 0.05 V from that of the stack with no layer, for an unknown cause. So the zero of these shifts is unsure by about that much, and those from the blank were mostly more negative than the measured ones.", "threshold_shift_of_all_cells_V": {"mean": -0.871, "standard_error": 0.087, "cells": 127, "mean_from_the_stack_with_no_layer": -0.658}, "r2SCAN": {"vacuum_step_hafnia_less_silica_eV": 0.872, "slab_gap_eV": 2.879, "highest_filled_state_shares": {"O": 0.95, "Si": 0.0, "Hf": 0.05, "Ba": 0.0}, "lowest_empty_state_shares": {"O": 0.65, "Si": 0.32, "Hf": 0.01, "Ba": 0.02}, "threshold_shift_V": -2.283, "largest_force_left_eV_per_angstrom": 0.118, "dopants": {"Ba": {"effective_coordination_number": 4.73, "oxygen_bond_angstrom": 2.669, "share_of_its_oxygens_on_Si": 0.56, "share_of_its_oxygens_on_Hf": 0.62}}, "Si_O_Si_bridges": 41, "oxygens_on_one_Si": 13, "O_O_bonds": 0}, "structure_from_the_learned_potentials": {"cell_angstrom": [10.5, 10.5, 28.0], "elements": "O Si O Si O O Si Si O Si O Si O O O O Si O O O O Si Si O O O Si O O O O O Si O O O O Si O O O O Si O O Si Si Si O O O Si O O Si O O O O O O Si Si O O O O O Si Si Si Si O Hf O O Hf O O O Hf Hf O O O Hf O Hf O Hf O O Hf O O O O Hf O O O O O Hf Hf O O Hf Hf O O Hf Hf O Hf O O Hf O O O O O O O O Hf O Hf O Hf O O O O O O Hf O O O Hf Hf Hf O Ba O Ba O Ba Ba O", "tags": "00111000011111000101011110011001010101110110101111110011011000000000001111222222211212111121222212111111212122222222212111122221112212121111211111111111", "positions_angstrom": [[10.264, 2.8, 5.306], [2.263, 7.018, 6.85], [3.771, 7.315, 14.256], [6.447, 2.076, 11.35], [3.598, 6.705, 10.763], [3.798, 2.827, 8.095], [10.419, 5.594, 7.346], [8.931, 3.667, 5.815], [3.517, 6.931, 5.847], [5.32, 6.777, 13.825], [4.108, 0.822, 9.871], [4.123, 2.462, 9.637], [9.184, 4.694, 11.631], [5.144, 8.776, 10.185], [2.628, 7.058, 8.431], [5.298, 7.05, 7.671], [6.586, 6.3, 8.263], [3.425, 1.508, 14.137], [7.691, 7.498, 8.328], [9.157, 6.858, 10.485], [1.378, 5.684, 6.667], [9.815, 1.158, 15.469], [5.165, 7.218, 10.735], [9.094, 2.55, 9.77], [0.52, 0.007, 11.091], [4.754, 1.205, 6.154], [3.985, 2.627, 6.491], [6.52, 0.511, 10.749], [0.222, 0.356, 14.365], [5.816, 10.239, 8.125], [1.142, 0.468, 5.936], [6.428, 7.47, 14.707], [9.658, 3.0, 8.376], [2.501, 4.151, 12.869], [2.437, 2.69, 5.942], [4.069, 9.521, 15.592], [10.167, 6.987, 8.122], [10.081, 6.052, 11.516], [5.648, 2.888, 10.13], [5.63, 7.28, 12.249], [7.506, 3.908, 5.028], [1.293, 8.154, 10.35], [5.414, 10.303, 9.721], [3.308, 9.922, 7.246], [8.024, 2.367, 11.88], [5.055, 7.336, 6.084], [0.506, 9.568, 9.832], [9.08, 7.658, 9.099], [6.084, 6.174, 9.837], [5.56, 2.313, 12.64], [9.43, 9.17, 9.49], [1.839, 3.908, 11.448], [1.452, 8.335, 6.342], [1.031, 9.946, 8.343], [2.208, 6.881, 9.994], [0.468, 3.005, 11.523], [5.306, 8.948, 5.86], [1.245, 5.525, 10.736], [10.468, 6.784, 12.827], [5.923, 6.235, 5.218], [10.247, 4.506, 8.528], [1.723, 9.815, 6.921], [6.281, 4.722, 5.79], [6.855, 5.044, 7.279], [4.933, 3.802, 5.862], [8.547, 2.899, 7.198], [9.44, 5.187, 6.125], [0.447, 2.175, 7.791], [0.943, 2.064, 6.221], [4.836, 10.209, 6.819], [3.347, 8.078, 15.67], [9.344, 3.141, 11.257], [3.688, 2.2, 18.016], [0.736, 9.152, 17.201], [0.66, 6.407, 22.908], [0.655, 8.848, 22.97], [9.41, 2.46, 22.547], [2.406, 6.456, 20.949], [4.156, 6.405, 22.906], [2.407, 1.208, 20.965], [2.406, 7.702, 22.538], [3.856, 1.045, 16.04], [10.33, 2.65, 15.904], [9.406, 9.181, 21.156], [5.917, 5.446, 17.223], [5.909, 2.46, 22.547], [4.212, 0.156, 19.434], [5.77, 1.216, 18.767], [9.754, 7.845, 16.806], [4.123, 4.149, 17.51], [5.904, 6.46, 20.949], [5.669, 0.65, 16.904], [0.659, 5.043, 21.431], [2.407, 3.926, 21.15], [7.658, 8.848, 22.971], [0.658, 3.605, 22.966], [0.806, 7.599, 18.692], [9.407, 7.704, 22.54], [7.601, 0.282, 19.202], [0.327, 5.056, 19.24], [7.699, 7.672, 18.576], [4.52, 3.21, 15.71], [5.997, 3.142, 18.327], [0.371, 3.716, 17.681], [4.157, 10.295, 21.447], [0.519, 10.256, 19.283], [9.41, 6.456, 20.953], [4.26, 3.369, 13.746], [7.658, 10.296, 21.45], [5.909, 3.931, 21.152], [7.659, 1.163, 22.924], [2.408, 2.458, 22.548], [0.657, 10.295, 21.448], [9.411, 3.926, 21.148], [7.661, 5.042, 21.429], [0.661, 1.161, 22.924], [4.155, 8.847, 22.968], [9.466, 1.061, 18.856], [4.159, 1.161, 22.923], [9.804, 0.233, 16.953], [4.102, 5.373, 19.212], [2.924, 3.233, 10.447], [2.554, 9.2, 18.183], [5.908, 9.185, 21.16], [7.661, 3.605, 22.962], [5.908, 1.212, 20.965], [5.907, 7.703, 22.538], [2.15, 4.387, 17.03], [9.526, 6.659, 18.571], [8.817, 2.78, 18.157], [4.157, 5.042, 21.431], [2.406, 9.181, 21.157], [7.695, 5.208, 19.296], [9.408, 1.207, 20.966], [1.719, 8.388, 15.521], [7.656, 6.408, 22.902], [4.674, 8.04, 19.094], [2.369, 0.743, 18.779], [0.801, 2.195, 18.843], [8.317, 0.897, 14.908], [4.157, 3.604, 22.964], [7.536, 4.231, 17.628], [2.867, 7.318, 18.856], [6.016, 6.681, 18.886], [2.031, 0.611, 16.762], [0.712, 5.994, 15.113], [9.34, 5.177, 17.07], [8.821, 10.167, 12.75], [3.399, 6.965, 16.874], [7.296, 9.163, 16.353], [2.206, 10.013, 13.17], [5.156, 5.16, 13.719]]}, "structure_after_r2SCAN": {"cell_angstrom": [10.5, 10.5, 28.0], "elements": "O Si O Si O O Si Si O Si O Si O O O O Si O O O O Si Si O O O Si O O O O O Si O O O O Si O O O O Si O O Si Si Si O O O Si O O Si O O O O O O Si Si O O O O O Si Si Si Si O Hf O O Hf O O O Hf Hf O O O Hf O Hf O Hf O O Hf O O O O Hf O O O O O Hf Hf O O Hf Hf O O Hf Hf O Hf O O Hf O O O O O O O O Hf O Hf O Hf O O O O O O Hf O O O Hf Hf Hf O Ba O Ba O Ba Ba O", "tags": "00111000011111000101011110011001010101110110101111110011011000000000001111222222211212111121222212111111212122222222212111122221112212121111211111111111", "positions_angstrom": [[10.264, 2.8, 5.306], [2.263, 7.018, 6.85], [3.835, 7.108, 14.16], [6.5, 2.013, 11.318], [3.612, 6.689, 10.748], [3.798, 2.827, 8.095], [10.419, 5.594, 7.346], [8.931, 3.667, 5.815], [3.517, 6.931, 5.847], [5.384, 6.59, 13.761], [4.131, 0.799, 9.858], [4.173, 2.438, 9.632], [9.242, 4.629, 11.658], [5.168, 8.745, 10.18], [2.628, 7.058, 8.431], [5.298, 7.05, 7.671], [6.586, 6.3, 8.263], [3.435, 1.352, 14.028], [7.691, 7.498, 8.328], [9.14, 6.764, 10.45], [1.378, 5.684, 6.667], [9.82, 0.938, 15.364], [5.182, 7.181, 10.728], [9.089, 2.545, 9.759], [0.534, -0.008, 11.081], [4.754, 1.205, 6.154], [3.985, 2.627, 6.491], [6.575, 0.458, 10.696], [0.207, 0.099, 14.276], [5.816, 10.239, 8.125], [1.142, 0.468, 5.936], [6.506, 7.224, 14.662], [9.658, 3.0, 8.376], [2.483, 4.087, 12.869], [2.437, 2.69, 5.942], [4.098, 9.313, 15.455], [10.167, 6.987, 8.122], [10.09, 6.007, 11.503], [5.714, 2.836, 10.08], [5.691, 7.209, 12.219], [7.506, 3.908, 5.028], [1.296, 8.129, 10.333], [5.43, 10.274, 9.721], [3.308, 9.922, 7.246], [8.061, 2.306, 11.873], [5.055, 7.336, 6.084], [0.515, 9.551, 9.834], [9.08, 7.634, 9.109], [6.082, 6.132, 9.814], [5.566, 2.191, 12.569], [9.438, 9.137, 9.507], [1.87, 3.858, 11.433], [1.452, 8.335, 6.342], [1.031, 9.946, 8.343], [2.215, 6.857, 9.998], [0.514, 2.94, 11.448], [5.306, 8.948, 5.86], [1.273, 5.49, 10.71], [10.497, 6.796, 12.77], [5.923, 6.235, 5.218], [10.247, 4.506, 8.528], [1.723, 9.815, 6.921], [6.281, 4.722, 5.79], [6.855, 5.044, 7.279], [4.933, 3.802, 5.862], [8.547, 2.899, 7.198], [9.44, 5.187, 6.125], [0.447, 2.175, 7.791], [0.943, 2.064, 6.221], [4.836, 10.209, 6.819], [3.384, 7.864, 15.568], [9.381, 3.075, 11.266], [3.737, 1.952, 17.873], [0.769, 8.933, 17.093], [0.711, 6.141, 22.764], [0.706, 8.583, 22.826], [9.46, 2.195, 22.403], [2.456, 6.19, 20.805], [4.206, 6.14, 22.762], [2.458, 0.943, 20.821], [2.457, 7.436, 22.394], [3.913, 0.835, 15.927], [10.347, 2.427, 15.75], [9.457, 8.915, 21.012], [5.953, 5.205, 17.086], [5.96, 2.195, 22.403], [4.269, -0.085, 19.287], [5.826, 0.981, 18.646], [9.804, 7.61, 16.665], [4.182, 3.913, 17.408], [5.954, 6.194, 20.804], [5.726, 0.432, 16.773], [0.71, 4.778, 21.287], [2.458, 3.661, 21.006], [7.708, 8.583, 22.827], [0.708, 3.34, 22.822], [0.836, 7.364, 18.568], [9.457, 7.439, 22.396], [7.646, 0.031, 19.048], [0.39, 4.808, 19.092], [7.748, 7.425, 18.468], [4.629, 3.006, 15.599], [6.036, 2.912, 18.208], [0.425, 3.471, 17.547], [4.208, 10.029, 21.303], [0.56, 10.014, 19.125], [9.46, 6.191, 20.808], [4.26, 3.218, 13.695], [7.709, 10.031, 21.306], [5.959, 3.665, 21.008], [7.709, 0.898, 22.78], [2.458, 2.193, 22.404], [0.708, 10.03, 21.304], [9.462, 3.661, 21.004], [7.711, 4.777, 21.285], [0.711, 0.896, 22.78], [4.206, 8.581, 22.824], [9.506, 0.834, 18.732], [4.209, 0.895, 22.779], [9.817, 0.006, 16.82], [4.135, 5.126, 19.078], [2.998, 3.223, 10.452], [2.594, 8.955, 18.047], [5.959, 8.919, 21.016], [7.711, 3.34, 22.818], [5.958, 0.947, 20.821], [5.957, 7.437, 22.394], [2.204, 4.13, 16.867], [9.569, 6.402, 18.462], [8.854, 2.535, 18.013], [4.208, 4.777, 21.287], [2.457, 8.916, 21.012], [7.742, 4.953, 19.146], [9.459, 0.942, 20.822], [1.761, 8.171, 15.401], [7.706, 6.142, 22.758], [4.716, 7.783, 18.959], [2.426, 0.494, 18.651], [0.847, 1.949, 18.692], [8.317, 0.706, 14.793], [4.207, 3.338, 22.82], [7.576, 3.983, 17.475], [2.898, 7.079, 18.752], [6.066, 6.432, 18.759], [2.086, 0.374, 16.622], [0.678, 5.829, 15.066], [9.382, 4.943, 16.944], [8.802, 9.957, 12.718], [3.422, 6.734, 16.751], [7.359, 8.952, 16.301], [2.216, 9.813, 13.158], [5.215, 4.983, 13.57]]}, "run_times": ["melt and quench of 2 cells with the learned potential PET-MAD, 64 runs (152 atoms): 2,449 to 5,325 s each on 4 vCPUs (AMD EPYC, Intel Xeon).", "r²SCAN relaxation, 127 runs (152 atoms): 85 to 1,193 s each on 16 vCPUs (AMD EPYC, Intel Xeon).", "HSE06 single point, 4 runs (152 atoms): 328 to 542 s each on 16 vCPUs (AMD EPYC)."]}